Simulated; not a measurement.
{"series": "Loss of a proton from V(IV) with 1 × L, at a net charge of +1", "what_changes": "the ligand L", "about": "These values are gathered from the members' own records, and the series may have further members that aren't given here. A pair of members is compared in the methods that have both. The methods disagree on it if two put it in opposite orders, each by more than any stated margin, and it's otherwise too close to tell if one is within that margin. Signs are counted likewise. A percentage is null where the mean size is within the margin. Agreement between methods doesn't show that they're right.", "quantities": [{"quantity": "pKa, with 12 outer waters", "methods_and_checks": ["Single points in def2-TZVPD and SMD water, with any CCSD(T) in a local approximation (DLPNO) and near its basis limit, on B3LYP-D4's structures and vibrations of the lowest forms that a learned potential proposed, at 25 °C. Any CCSD(T) has ωB97M-V's outer waters. All methods share their arrangements, which scatter by about 6 kJ/mol a solute, so small differences between members may be chance. Against 183 pKa values of complexes and oxoacids that were measured, or follow from measured constants, ωB97M-V's values with 12 outer waters were 1.6 powers of ten off on average (26% of their mean size), with a mean error of −0.3. The other methods' average misses were: PBE0-D3(BJ) 2.2, r²SCAN-D4 2.6, CCSD(T) 2.1 (on 81). Between like-charged cases that differ only in the ion or the ligand, the 1548 changes were off by 55% of their measured mean size, and 90% of the 1221 of a power of ten or more had the right sign. Within one oxidation state, the 563 changes were off by 80% of their measured mean size, and 85% of the 362 of a power of ten or more had the right sign. The check of ωB97M-V, whose marks were 2 powers of ten, 50% and 85%, was missed. "], "members": [{"member": "chloride", "note": "[VOCl(H₂O)₄]⁺ ⇌ [VOCl(OH)(H₂O)₂] + H₂O + H⁺.", "ωB97M-V": 3.0, "PBE0-D3(BJ)": -0.4, "r²SCAN-D4": 0.1}, {"member": "fluoride", "note": "[VOF(H₂O)₄]⁺ ⇌ [VOF(OH)(H₂O)₃] + H⁺. Its record lists a doubt.", "ωB97M-V": 5.8, "PBE0-D3(BJ)": 5.1, "r²SCAN-D4": 4.2}], "agreement": {"margin": 0.5, "all methods": {"on_each_member's_sign": {"agree": 1, "disagree": 0, "too_close_to_tell": 1}, "on_each_pair's_order": {"agree": 1, "disagree": 0}}, "PBE0-D3(BJ) against ωB97M-V": {"on_each_member's_sign": {"agree": 1, "disagree": 0, "too_close_to_tell": 1}, "on_each_pair's_order": {"agree": 1, "disagree": 0}, "mean_difference": -2.05, "mean_absolute_difference_as_percent_of_the_mean_size": 46.6, "mean_absolute_difference_in_changes_between_members_as_percent_of_their_mean_size": 96.4}, "r²SCAN-D4 against ωB97M-V": {"on_each_member's_sign": {"agree": 1, "disagree": 0, "too_close_to_tell": 1}, "on_each_pair's_order": {"agree": 1, "disagree": 0}, "mean_difference": -2.25, "mean_absolute_difference_as_percent_of_the_mean_size": 51.1, "mean_absolute_difference_in_changes_between_members_as_percent_of_their_mean_size": 46.4}}}, {"quantity": "pKa, with no outer waters", "methods_and_checks": ["Single points in def2-TZVPD and SMD water, with any CCSD(T) in a local approximation (DLPNO) and near its basis limit, on B3LYP-D4's structures and vibrations of the lowest forms that a learned potential proposed, at 25 °C. Each species' form was chosen by ωB97M-V, allowing for outer waters, and so needn't be its lowest without them, or in another method. Against 184 pKa values of complexes and oxoacids that were measured, or follow from measured constants, ωB97M-V's values with no outer waters were 3.7 powers of ten off on average (61% of their mean size), with a mean error of −1.6. The other methods' average misses were: PBE0-D3(BJ) 3.7, r²SCAN-D4 3.6, LC-ωPBE-D3(BJ) 3.8, CCSD(T) 4.3 (on 98). Between like-charged cases that differ only in the ion or the ligand, the 1583 changes were off by 91% of their measured mean size, and 87% of the 1256 of a power of ten or more had the right sign. Within one oxidation state, the 564 changes were off by 118% of their measured mean size, and 85% of the 363 of a power of ten or more had the right sign. The check of ωB97M-V, whose marks were 2 powers of ten, 50% and 85%, was missed. "], "members": [{"member": "chloride", "note": "[VOCl(H₂O)₄]⁺ ⇌ [VOCl(OH)(H₂O)₂] + H₂O + H⁺.", "ωB97M-V": -0.1, "PBE0-D3(BJ)": 1.2, "r²SCAN-D4": 0.4, "LC-ωPBE-D3(BJ)": 2.2}, {"member": "fluoride", "note": "[VOF(H₂O)₄]⁺ ⇌ [VOF(OH)(H₂O)₃] + H⁺. Its record lists a doubt.", "ωB97M-V": 3.2, "PBE0-D3(BJ)": 5.4, "r²SCAN-D4": 4.0, "LC-ωPBE-D3(BJ)": 6.0}], "agreement": {"margin": 0.5, "all methods": {"on_each_member's_sign": {"agree": 1, "disagree": 0, "too_close_to_tell": 1}, "on_each_pair's_order": {"agree": 1, "disagree": 0}}, "PBE0-D3(BJ) against ωB97M-V": {"on_each_member's_sign": {"agree": 1, "disagree": 0, "too_close_to_tell": 1}, "on_each_pair's_order": {"agree": 1, "disagree": 0}, "mean_difference": 1.75, "mean_absolute_difference_as_percent_of_the_mean_size": 106.1, "mean_absolute_difference_in_changes_between_members_as_percent_of_their_mean_size": 27.3}, "r²SCAN-D4 against ωB97M-V": {"on_each_member's_sign": {"agree": 1, "disagree": 0, "too_close_to_tell": 1}, "on_each_pair's_order": {"agree": 1, "disagree": 0}, "mean_difference": 0.65, "mean_absolute_difference_as_percent_of_the_mean_size": 39.4, "mean_absolute_difference_in_changes_between_members_as_percent_of_their_mean_size": 9.1}, "LC-ωPBE-D3(BJ) against ωB97M-V": {"on_each_member's_sign": {"agree": 1, "disagree": 0, "too_close_to_tell": 1}, "on_each_pair's_order": {"agree": 1, "disagree": 0}, "mean_difference": 2.55, "mean_absolute_difference_as_percent_of_the_mean_size": 154.5, "mean_absolute_difference_in_changes_between_members_as_percent_of_their_mean_size": 15.2}}}]}